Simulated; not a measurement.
{"formula": "Sr2Rh3O8", "space_group": "C2/m", "property": "refractive index and optical absorption", "method": {"name": "r²SCAN by independent particles, moved to HSE06's gap, without excitons, local fields, phonons or spin–orbit coupling", "program": "dft", "known_error": "We have no test on magnets, and in our tests on 54 other crystals with direct gaps over 1.2 eV, it missed the refractive index measured below the gap by 3% on average."}, "notes": ["The onsets share the error of HSE06's gap. In our one test on a magnet of a 4d or 5d metal HSE06's gap was about 2 eV wider than the measured one, and in 44 magnetic insulators of 3d metals it missed by 0.7 eV on average.", "The remaining notes are on the crystal's structure and ground state.", "r²SCAN can choose the wrong magnetic order, or give one to a crystal that really has none."], "caution": "Some of these results are doubtful; see the notes after them.", "values": {"refractive_index_at_long_wavelengths": 2.84, "electronic_permittivity": 8.05, "refractive_index_at_589_nm": 2.37, "refractive_index_at_589_nm_by_polarisation": {"at 42° from b": 1.81, "at 25° from a": 2.32, "at 42° from c": 3.25}, "birefringence_at_long_wavelengths": 1.032, "birefringence_at_589_nm": 1.445, "abbe_number": null, "onset_of_direct_absorption_at_1_per_μm_eV": 1.66, "onset_above_band_gap_eV": 0.05, "onset_of_direct_absorption_at_10_per_μm_eV": 1.67, "direct_absorption_at_589_nm_per_μm": 45, "efficiency_of_an_ideal_solar_cell_0.5_μm_thick_by_direct_absorption_percent": 28.4}, "structure": {"cell": {"a": 11.484, "b": 6.22, "c": 5.296, "beta": 110.14}, "sites": [["Sr", "4i", 0.2772, 0, 0.8293], ["Rh", "2a", 0, 0, 0], ["Rh", "4h", 0, 0.2552, 0.5], ["O", "4i", 0.0943, 0, 0.4068], ["O", "4i", 0.3995, 0, 0.5359], ["O", "8j", 0.0971, 0.2199, 0.8878]], "relaxed_in": "r²SCAN", "starting_structure": "a calculated one from the Alexandria database"}, "ground_state": {"method": "r²SCAN", "program": "dft", "energy_above_hull_meV_per_atom": 0, "magnetic_order": "antiferromagnetic"}, "notes_on_the_results": {"notes": ["Every transition is moved up by 1.28 eV, which makes the least direct gap 1.66 eV, as in HSE06. The band gap in HSE06 is 1.61 eV, and without phonons nothing is absorbed between the two.", "The transition across r²SCAN's least direct gap is weak: its Kane energy 2|p|²/m is 0.07 eV, as a mean over polarisations. No transition at that point up to 3.0 eV higher has a mean Kane energy of 1 eV. But absorption is strong just above that gap, so the transition across the least direct gap doesn't describe the edge.", "The polarisations' onsets lie close together: their spread, from where one reaches 1 per μm to where all do, is 0.03 eV.", "Up to 9 eV, the mean ε₂, smoothed by 0.1 eV, has peaks of 15 at 1.8 eV, 4.0 at 4.8 eV and 7.7 at 6.9 eV.", "Light of 589 nm lies above the direct gap, so the index there is the real part of a complex one, which we haven't tested and which can change fast with the wavelength. The mean index doesn't rise from 656 nm to 486, where it is 3.36 and 1.63, so it has no Abbe number.", "Sunlight (AM1.5G) offers 25.2 mA/cm² above the band gap of 1.61 eV, of which a film 500 nm thick on a mirror, with no reflection at its front, absorbs 23.6 by direct transitions. With only the radiative loss of a perfect absorber with that gap, a film's efficiency would be 28.4%. That is as uncertain as the absorption near the edge.", "The shift exceeds the gap that it corrects, so the strength of the absorption near the edge is uncertain. Where that absorption is strong, the index is uncertain too, even at long wavelengths. In a magnet one shift for all transitions is crude, and those within an ion's own shell, which colour many such crystals, are missing. Its magnetic order, with its orbitals, has less symmetry than the given structure, and so adds to any difference between polarisations. Domains, or warmth, would average that part out.", "HSE06 can hold up moments and open a false gap in a compound of a 4d or 5d metal that is really a metal, as many ruthenates and molybdates are.", "The remaining notes are on the crystal's structure and ground state.", "In its magnetic order, a distortion strains the crystal by up to 0.7% and shifts atoms by up to 0.05 Å, which is averaged out in the structure that is given.", "Without a U, the gap in r²SCAN of a compound with moments on an open d shell can be several times too narrow.", "The ground state leaves out spin–orbit coupling, which is strong on Rh, and can change or remove the moments, and with them the order and any gap."]}, "run_times": {"this_property": ["HSE06 single point with band energies (26 atoms, 24 k-points, bands at 9 k-points, spin-polarised): 66 s on 16 vCPUs (AMD EPYC).", "r²SCAN single point with independent-particle optics (26 atoms, 256 k-points, 64-point k-mesh for the optics, 246 bands, k·p interpolation between the k-points, spin-polarised): 2.5 min on 16 vCPUs (AMD EPYC).", "r²SCAN single point with independent-particle optics (26 atoms, 256 k-points, 1 k-point for the optics, 80 empty bands, spin-polarised): 1.9 min on 16 vCPUs (AMD EPYC).", "Together these used 88 vCPU-minutes."]}}